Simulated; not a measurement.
{"property": "charge levels of a point defect", "host": "α-quartz SiO₂", "formula": "SiO2", "space_group": "P3_221", "defect": "P on a site of Si", "symbol": "P_Si", "method": "The defects' values and the gaps are calculated by DFT, and not measured. The main ones are the hybrid HSE06's, with PBE0's and r²SCAN's beside them where those were obtained. The program is the DFT code, a plane-wave PAW code, at 420 eV, with one mean-value k-point in each supercell. In every functional the cell is held at r²SCAN's lattice, and the host's sites and the distances between them are r²SCAN's. At each charge r²SCAN relaxed many starts in the small cell (sites, bonds made or broken, spins and random moves), and the best of those in the main cell. HSE06 then relaxed the best few at the charges that might be stable, with further starts where a carrier might settle on one atom. PBE0, whose gap is wider, relaxed HSE06's lowest states again. Charged cells have Kumagai and Oba's correction (Phys. Rev. B 89, 195205), by our own code, with the static permittivity. Band edges are the perfect crystal's in the same functional, a hybrid's from a coarse mesh plus r²SCAN's change to a fine one, and they aren't shifted to the measured gap. As a check of the size, r²SCAN's lowest structures were relaxed again in the large cell. There is no spin–orbit coupling, dispersion term or vibrational energy. Each run's spin is collinear and fixed. Open shells with no net spin were tried only on dangling bonds in a covalent crystal, or where some moments had turned over by themselves. Holes on separate anions were mostly tried only with parallel spins, so their net spin is undecided.", "known_error": "Against 60 measured levels of pairs, most of them in Si and none a deep one in an oxide, this method's HSE06 missed by 0.09 eV on average and by at most 0.42, so close levels or spins may be in the wrong order, and 14 of the 60 came out metastable or at or beyond a band's edge. Against 18 measured binding energies HSE06 missed by 0.21 eV on average and by at most 0.74, nearly always binding too strongly. Other functionals' values weren't checked against measurements. Levels in wide-gap oxides and nitrides are probably less sure, since they move with the share of exact exchange. The large cell moved about 95% of r²SCAN's levels and bindings by 0.09 eV or less, though it tends to move a layered host's further. Searching 61 defects again, with three times the random moves, found a lower state in HSE06 for 5 of them, by 0.2 to 0.5 eV, and at 7 of 183 stable charges.", "definitions": "Each charge has the lowest sites, shape and spin that were found for it, so a level may join states on unlike sites. Levels are thermodynamic. Stable charges, structures and unlabelled values are HSE06's. A level at or just beyond an edge is of a localised state, and may lie inside the real gap, above all where HSE06's is too narrow. Another functional's values are for the same charges, from its own valence band, and may lie outside its own gap. They're left out where no such state was obtained in it, or its lowest isn't counted. A state isn't counted if a carrier has over 30% of its weight spread on the far half of the atoms, so shallow, hydrogen-like levels are missing, and such a donor or acceptor shows as charged across the gap. Nor is one in which the host breaks down at an extreme charge, by joining its anions with more holes than the parts bring or by further atoms leaving their sites, though most that have a milder charge's shape do count, as do most pairs with v_O at +2. Such states weren't searched in full. A state's energy is its cell's less the perfect cell's, with its electrons exchanged at the valence band's top and no reservoir for its atoms. Its nearest atoms are in Å from its middle. An atom's moment is the spin in its share of the cell, which can be a neighbour's dangling bond's. A small v is a vacancy.", "notes_with_values_in_HSE06_unless_they_name_another_method": [], "band_gap_eV": {"HSE06": 7.78, "PBE0": 8.55, "r2SCAN": 6.6}, "stable_charges_in_HSE06": [1, -1], "charge_transition_levels": [{"transition": "(+1/-1)", "above_valence_band_eV": {"HSE06": 6.03, "PBE0": 6.42, "r2SCAN": 5.12, "r2SCAN_in_the_large_cell": 5.11}, "below_conduction_band_in_HSE06_eV": 1.76}], "levels_of_metastable_charges_between": [{"transition": "(+1/0)", "above_valence_band_eV": {"HSE06": 6.4, "PBE0": 6.79, "r2SCAN": 5.41, "r2SCAN_in_the_large_cell": 5.41}, "below_conduction_band_in_HSE06_eV": 1.39}, {"transition": "(0/-1)", "above_valence_band_eV": {"HSE06": 5.66, "PBE0": 6.05, "r2SCAN": 4.83, "r2SCAN_in_the_large_cell": 4.82}, "below_conduction_band_in_HSE06_eV": 2.13}], "states": [{"method": "HSE06", "charge": 1, "stable_for_fermi_levels_eV": [0.0, 6.03], "net_spin_μB": 0, "structure": "One P lies on a 4-fold site of Si, with 4 O at 1.52 to 1.53 Å.", "energy_eV": {"HSE06": -120.983}, "of_which_Kumagai_Oba_correction_eV": 0.373, "nearest_atoms": ["P 0.00 0.00 0.00", "O 1.36 0.25 0.65", "O -0.45 1.30 -0.64", "O -0.98 -0.46 1.07", "O 0.09 -1.08 -1.08"]}, {"method": "HSE06", "charge": 0, "stable_for_fermi_levels_eV": null, "net_spin_μB": 1, "structure": "One P lies on a 4-fold site of Si, with 4 O at 1.59 to 1.67 Å. Its largest moments, in μB, are 0.53 on P, 0.18 on O and 0.18 on O.", "energy_eV": {"HSE06": -114.588}, "of_which_Kumagai_Oba_correction_eV": 0}, {"method": "HSE06", "charge": -1, "stable_for_fermi_levels_eV": [6.03, 7.78], "net_spin_μB": 0, "structure": "One P lies 0.45 Å from a 4-fold site of Si, with 4 O at 1.66 to 1.84 Å.", "energy_eV": {"HSE06": -108.931}, "of_which_Kumagai_Oba_correction_eV": 0.353, "nearest_atoms": ["P 0.00 0.00 0.00", "O 1.50 0.42 0.57", "O -0.40 1.52 -0.54", "O 0.71 -0.36 -1.63", "O -0.69 0.40 1.65"], "next_state_found": {"method": "HSE06", "higher_by_eV": {"HSE06": 0.1}, "net_spin_μB": 0, "structure": "One O lies between the sites, with 1 Si at 1.59 Å and 1 P at 1.75 Å. One P lies 0.33 Å from a 4-fold site of Si, with 4 O at 1.65 to 1.96 Å. A 2-fold site of O is empty, 1.15 Å from the O and 1.32 Å from the P. Those two atoms are 1.75 Å apart."}}], "search": {"charges_tried": [-3, -2, -1, 0, 1], "r2SCAN_relaxations_in_the_small_cell": 402, "r2SCAN_relaxations_in_the_main_cell": 28, "HSE06_relaxations": 12}, "host_crystal": {"lattice": "relaxed in r²SCAN", "primitive_cell_Å": ["4.9208 0.0000 0.0000", "-2.4604 4.2615 0.0000", "0.0000 0.0000 5.4165"], "atoms_Å": ["Si 2.3079 0.0000 3.6110", "Si -1.1539 1.9987 1.8055", "Si 1.3064 2.2628 0.0000", "O -1.0889 3.1153 2.9720", "O 0.3069 1.7608 1.1665", "O 0.7820 3.6469 4.7775", "O 3.2424 0.6146 2.4444", "O 1.3715 1.1462 4.2499", "O 2.7673 2.5007 0.6389"], "static_permittivity_in_r2SCAN_xx_yy_zz": [4.4, 4.4, 4.6], "supercells": {"small": {"atoms": 72, "nearest_image_Å": 10.1}, "main": {"atoms": 144, "nearest_image_Å": 13, "matrix": [[-2, 1, 0], [-2, -3, 0], [2, 1, 2]], "k_point": [0.23, -0.23, -0.25]}, "large": {"atoms": 288, "nearest_image_Å": 16.9}}}, "run_times": ["search of many r²SCAN relaxations, four at a time, in the small cell, 5 runs (72 atoms): 710 to 1,835 s each on 16 vCPUs (AMD EPYC).", "r²SCAN relaxation, in the main cell, 29 runs: 29 to 187 s each on 8 vCPUs (AMD EPYC).", "HSE06 band edges, in the primitive cell (9 atoms): 14 s on 32 vCPUs (AMD EPYC).", "r²SCAN band edges, in the primitive cell, 2 runs (9 atoms): 5 to 16 s each on 32 vCPUs (AMD EPYC).", "HSE06 relaxation, in the main cell, 13 runs: 5 to 19 s each on one H100.", "r²SCAN relaxation, in the large cell: 27 s on 32 vCPUs (AMD EPYC).", "r²SCAN relaxation, in the large cell, 3 runs: 5 to 8 s each on one H100.", "PBE0 relaxation, in the main cell, 4 runs: 5 to 6 s each on one H100.", "PBE0 band edges, in the primitive cell (9 atoms): 12 s on 32 vCPUs (AMD EPYC)."]}